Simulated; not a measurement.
{"formula": "C12N2Br2F8", "space_group": "P2_1/c", "property": "orbital make-up of the electronic states", "method": {"name": "r²SCAN+rVV10, with Löwdin's projections of the states", "program": "our DFT code", "known_error": "In our tests on 61 crystals, our DFT code and VASP agreed within 0.05 eV on a centre and 1 point on a share nine times in ten, but another choice of orbitals often changes a share by 10 to 60% of itself, and typically moves a centre by 0.1 eV, or by 0.3 for an early metal's d and 0.7 for a metal's p."}, "notes": ["Our DFT code projects the states on free atoms' orbitals, made orthogonal by Löwdin's method, and our own script averages over energy, so counts and shares are approximate.", "A shell's centre is the mean energy of the middle 80% of its filled states, over all its element's atoms, and its marks are the means around their 10% and 90% points. Its count includes its share of the bonds, so a formally empty shell has one too.", "Energies are from the valence-band top, and states are counted down to −12 eV. A shell may have gaps between its marks, so its centre is a mean and needn't be a level. Weight in a distant band can pull a mark far out, and the centre too.", "The shares of the highest filled and the lowest empty state are means over any states that are degenerate with them. Those within 0.3 eV can differ, since a flatter band nearby can outweigh that state.", "The rest of the states lies in shells that aren't named, such as most elements' outer s, or in no orbital, as between the atoms.", "These states are calculated without spin–orbit coupling, which would split Br 4p.", "The remaining notes are on the crystal's structure and ground state.", "In a crystal of molecules, the gap in r²SCAN+rVV10 was typically 35 to 45% narrower than by G₀W₀ in our tests."], "caution": "Some of these results are doubtful; see the notes after them.", "structure": {"cell": {"a": 10.051, "b": 7.543, "c": 8.601, "beta": 106.94}, "sites": [["C", "4e", 0.1179, 0.0269, 0.1944], ["C", "4e", 0.1593, 0.64, 0.7655], ["C", "4e", 0.1751, 0.176, 0.2882], ["C", "4e", 0.2513, 0.6544, 0.9198], ["C", "4e", 0.2686, 0.1611, 0.4409], ["C", "4e", 0.3081, 0.5046, 0.0088], ["N", "4e", 0.0271, 0.0663, 0.0428], ["Br", "4e", 0.4369, 0.5265, 0.2132], ["F", "4e", 0.1117, 0.7104, 0.188], ["F", "4e", 0.1389, 0.1625, 0.7295], ["F", "4e", 0.286, 0.6848, 0.4826], ["F", "4e", 0.3209, 0.192, 0.0219]], "relaxed_in": "r²SCAN+rVV10", "starting_structure": "a measured one from the Crystallography Open Database"}, "values": {"filled_shells": {"C 2p": {"electrons_per_atom": 2.3, "centre_eV": -5.95, "lower_mark_eV": -10.4, "upper_mark_eV": -0.7}, "N 2p": {"electrons_per_atom": 3.2, "centre_eV": -4.19, "lower_mark_eV": -8.6, "upper_mark_eV": 0.0}, "Br 4p": {"electrons_per_atom": 4.9, "centre_eV": -2.75, "lower_mark_eV": -6.1, "upper_mark_eV": -1.2}, "F 2p": {"electrons_per_atom": 5.2, "centre_eV": -6.36, "lower_mark_eV": -9.6, "upper_mark_eV": -3.6}}, "shares_within_0.3_eV_of_the_valence_band_top_percent": {"N 2p": 43, "C 2p": 30, "Br 4p": 8, "F 2p": 6, "the rest": 13}, "shares_within_0.3_eV_of_the_conduction_band_bottom_percent": {"C 2p": 45, "N 2p": 44, "F 2p": 4, "Br 4p": 4, "the rest": 3}, "shares_of_the_highest_filled_state_percent": {"N 2p": 66, "C 2p": 9, "F 2p": 4, "the rest": 21}, "shares_of_the_lowest_empty_state_percent": {"C 2p": 46, "N 2p": 44, "Br 4p": 4, "F 2p": 4, "the rest": 3}}, "ground_state": {"method": "r²SCAN+rVV10", "program": "our DFT code", "energy_above_hull_meV_per_atom": 355, "magnetic_order": "none"}, "notes_on_the_results": {"notes": ["What a shell has below the lowest energy that is counted, as in the 2s bands of N, O and F, is left out, so its count can be short. That limit may run through a band here, so the marks and centres of C 2p may depend on it."]}, "run_times": {"this_property": ["Our DFT code, r²SCAN+rVV10 single point with density of states (48 atoms, 36 k-points, 336-point k-mesh for the density of states): 2.5 min on 16 vCPUs (Intel Xeon)."]}}